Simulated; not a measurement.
{"series": "Core levels after adsorption of AlCl3 on the metals, nitrides and oxides that meet in selective deposition", "what_changes": "the surface", "about": "These values are gathered from the members' own records, and the series may have further members that aren't given here. A pair of members is compared in the methods that have both. The methods disagree on it if two put it in opposite orders, each by more than any stated margin, and it's otherwise too close to tell if one is within that margin. Signs are counted likewise. A percentage is null where the mean size is within the margin. Agreement between methods doesn't show that they're right.", "quantities": [{"quantity": "Al 2p3/2 binding energy from the Fermi level, in eV", "methods_and_checks": ["Plane-wave PAW DFT in VASP 6.6.1, as the difference of total energies with and without a core hole, corrected on a surface for the hole's periodic images. Each functional takes the same structure, which r²SCAN+rVV10 in our DFT code relaxed, mostly from a learned potential's proposal. Each element's binding energies are tied to one measured line, so the functionals' agreement on their size shows little, and it's their changes between members that test them. The runs have a frozen core, and on our test molecules r²SCAN's 2p shifts of Al, Si, P and S were on average 6 to 7% larger than all-electron PySCF's, by up to 0.6 eV, and some metals' were off by as large a share or more. A small shift whose initial- and final-state parts nearly cancel can be off by a larger one. A member with unlike atoms of an element gives the sort that its note names. Unless the quantity names an element, that atom can be of another element from one member to the next, as the one that binds comes first. Outside metals each face has its own zero, its vacuum level, so a change of binding energy between faces includes that of their potentials, and spectra wouldn't show it as it stands. Members can differ in their site and coverage, and their own records have the known errors."], "members": [{"member": "bare Cu(111)", "note": "2p3/2 of Al in AlCl3, bonded to 3 Cl, and to 3 Cu of the surface; its sort is unchecked against measurements", "r²SCAN": 73.9, "RPBE": 73.85, "PBEsol": 73.77}, {"member": "bare Co(0001)", "note": "2p3/2 of Al in AlCl3, bonded to 3 Cl, and to Co of the surface; its sort is unchecked against measurements", "r²SCAN": 73.82, "RPBE": 73.8, "PBEsol": 73.7}, {"member": "bare Ru(0001)", "note": "2p3/2 of Al in AlCl3, bonded to 3 Cl, and to 3 Ru of the surface; its sort is unchecked against measurements", "r²SCAN": 73.56, "RPBE": 73.52, "PBEsol": 73.43}, {"member": "Ru(0001), with a quarter layer of O in hcp hollows (2×2)", "note": "2p3/2 of Al in AlCl3, bonded to 3 Cl, and to O of the surface; its sort is unchecked against measurements", "r²SCAN": 74.42, "RPBE": 74.34, "PBEsol": 74.17}, {"member": "bare Mo(110)", "note": "2p3/2 of Al in AlCl3, bonded to 3 Cl, and to 2 Mo of the surface; its sort is unchecked against measurements", "r²SCAN": 73.72, "RPBE": 73.66, "PBEsol": 73.6}, {"member": "Mo(110), with half a layer of O in threefold hollows (2×1)", "note": "2p3/2 of Al in AlCl3, bonded to 3 Cl, and to O of the surface; its sort is unchecked against measurements", "r²SCAN": 75.11, "RPBE": 74.98, "PBEsol": 74.82}, {"member": "bare W(110)", "note": "2p3/2 of Al in AlCl3, bonded to 3 Cl, and to 3 W of the surface; its sort is unchecked against measurements", "r²SCAN": 73.82, "RPBE": 73.77, "PBEsol": 73.7}, {"member": "bare TiN(100)", "note": "2p3/2 of Al in AlCl3, bonded to 3 Cl, and to N of the surface; its sort is unchecked against measurements", "r²SCAN": 75.47, "RPBE": 75.23, "PBEsol": 75.09}, {"member": "TiN(111), with a full layer of O in the places of the next N, and H on one O in three", "note": "2p3/2 of Al in AlCl3, bonded to 3 Cl, and to O of the surface; its sort is unchecked against measurements", "r²SCAN": 75.35, "RPBE": 75.17, "PBEsol": 75.04}], "agreement": {"margin": 0.1, "all methods": {"on_each_member's_sign": {"agree": 9, "disagree": 0}, "on_each_pair's_order": {"agree": 30, "disagree": 0, "too_close_to_tell": 6}}, "RPBE against r²SCAN": {"on_each_member's_sign": {"agree": 9, "disagree": 0}, "on_each_pair's_order": {"agree": 30, "disagree": 0, "too_close_to_tell": 6}, "mean_difference": -0.0944, "mean_absolute_difference_as_percent_of_the_mean_size": 0.1, "mean_absolute_difference_in_changes_between_members_as_percent_of_their_mean_size": 9.5}, "PBEsol against r²SCAN": {"on_each_member's_sign": {"agree": 9, "disagree": 0}, "on_each_pair's_order": {"agree": 30, "disagree": 0, "too_close_to_tell": 6}, "mean_difference": -0.206, "mean_absolute_difference_as_percent_of_the_mean_size": 0.3, "mean_absolute_difference_in_changes_between_members_as_percent_of_their_mean_size": 13.2}}}, {"quantity": "shift from free AlCl3's Al bonded to 3 Cl, in eV", "methods_and_checks": ["Plane-wave PAW DFT in VASP 6.6.1, as the difference of total energies with and without a core hole, corrected on a surface for the hole's periodic images. Each functional takes the same structure, which r²SCAN+rVV10 in our DFT code relaxed, mostly from a learned potential's proposal. Each element's binding energies are tied to one measured line, so the functionals' agreement on their size shows little, and it's their changes between members that test them. The runs have a frozen core, and on our test molecules r²SCAN's 2p shifts of Al, Si, P and S were on average 6 to 7% larger than all-electron PySCF's, by up to 0.6 eV, and some metals' were off by as large a share or more. A small shift whose initial- and final-state parts nearly cancel can be off by a larger one. A member with unlike atoms of an element gives the sort that its note names. Unless the quantity names an element, that atom can be of another element from one member to the next, as the one that binds comes first. Outside metals each face has its own zero, its vacuum level, so a change of binding energy between faces includes that of their potentials, and spectra wouldn't show it as it stands. Members can differ in their site and coverage, and their own records have the known errors."], "members": [{"member": "bare Cu(111)", "note": "2p3/2 of Al in AlCl3, bonded to 3 Cl, and to 3 Cu of the surface; counted from free AlCl3's Al bonded to 3 Cl; its sort is unchecked against measurements", "r²SCAN": -3.89, "RPBE": -3.93, "PBEsol": -3.71}, {"member": "bare Co(0001)", "note": "2p3/2 of Al in AlCl3, bonded to 3 Cl, and to Co of the surface; counted from free AlCl3's Al bonded to 3 Cl; its sort is unchecked against measurements", "r²SCAN": -3.81, "RPBE": -3.81, "PBEsol": -3.6}, {"member": "bare Ru(0001)", "note": "2p3/2 of Al in AlCl3, bonded to 3 Cl, and to 3 Ru of the surface; counted from free AlCl3's Al bonded to 3 Cl; its sort is unchecked against measurements", "r²SCAN": -4.03, "RPBE": -4.01, "PBEsol": -3.8}, {"member": "Ru(0001), with a quarter layer of O in hcp hollows (2×2)", "note": "2p3/2 of Al in AlCl3, bonded to 3 Cl, and to O of the surface; counted from free AlCl3's Al bonded to 3 Cl; its sort is unchecked against measurements", "r²SCAN": -3.01, "RPBE": -3.03, "PBEsol": -2.94}, {"member": "bare Mo(110)", "note": "2p3/2 of Al in AlCl3, bonded to 3 Cl, and to 2 Mo of the surface; counted from free AlCl3's Al bonded to 3 Cl; its sort is unchecked against measurements", "r²SCAN": -4.28, "RPBE": -4.28, "PBEsol": -4.06}, {"member": "Mo(110), with half a layer of O in threefold hollows (2×1)", "note": "2p3/2 of Al in AlCl3, bonded to 3 Cl, and to O of the surface; counted from free AlCl3's Al bonded to 3 Cl; its sort is unchecked against measurements", "r²SCAN": -2.44, "RPBE": -2.51, "PBEsol": -2.43}, {"member": "bare W(110)", "note": "2p3/2 of Al in AlCl3, bonded to 3 Cl, and to 3 W of the surface; counted from free AlCl3's Al bonded to 3 Cl; its sort is unchecked against measurements", "r²SCAN": -3.9, "RPBE": -3.94, "PBEsol": -3.79}, {"member": "bare TiN(100)", "note": "2p3/2 of Al in AlCl3, bonded to 3 Cl, and to N of the surface; counted from free AlCl3's Al bonded to 3 Cl; its sort is unchecked against measurements", "r²SCAN": -4.46, "RPBE": -4.53, "PBEsol": -4.41}, {"member": "TiN(111), with a full layer of O in the places of the next N, and H on one O in three", "note": "2p3/2 of Al in AlCl3, bonded to 3 Cl, and to O of the surface; counted from free AlCl3's Al bonded to 3 Cl; its sort is unchecked against measurements", "r²SCAN": -3.81, "RPBE": -3.87, "PBEsol": -3.81}, {"member": "Si(100)-(2×1), with one H on each dimer atom", "note": "2p3/2 of Al in AlCl3, bonded to H and 3 Cl; counted from free AlCl3's Al bonded to 3 Cl; its sort is unchecked against measurements", "r²SCAN": -2.78, "HSE06": -2.79, "PBEsol": -2.84}, {"member": "β-Si₃N₄(0001) with 6.0 NH₂ and 6.0 NH per nm²", "note": "2p3/2 of Al in AlCl3, bonded to 3 Cl, and to N of the surface; counted from free AlCl3's Al bonded to 3 Cl; its sort is unchecked against measurements", "r²SCAN": -3.71, "HSE06": -3.77, "PBEsol": -3.73}, {"member": "hydroxylated α-Al₂O₃(0001), with 15.3 bridging OH per nm²", "note": "2p3/2 of Al in AlCl3, bonded to 3 Cl, and to 3 O of the surface; counted from free AlCl3's Al bonded to 3 Cl; its sort is unchecked against measurements", "r²SCAN": -3.94, "HSE06": -4.02, "PBEsol": -4.01}, {"member": "hydroxylated monoclinic HfO₂(-111), with 2.3 terminal OH and 2.3 bridging OH per nm²", "note": "2p3/2 of Al in AlCl3, bonded to 3 Cl, and to 2 O of the surface; counted from free AlCl3's Al bonded to 3 Cl; its sort is unchecked against measurements", "r²SCAN": -3.03, "HSE06": -3.06, "PBEsol": -3.08}, {"member": "amorphous SiO₂ with 4.1 OH per nm²", "note": "2p3/2 of Al in AlCl3, bonded to 3 Cl, and to O of the surface; counted from free AlCl3's Al bonded to 3 Cl; its sort is unchecked against measurements", "r²SCAN": -1.51, "HSE06": -1.54, "PBEsol": -1.54}, {"member": "α-cristobalite SiO₂(101) with 4.9 single silanols per nm²", "note": "2p3/2 of Al in AlCl3, bonded to 3 Cl, and to O of the surface; counted from free AlCl3's Al bonded to 3 Cl; its sort is unchecked against measurements", "r²SCAN": -1.58, "HSE06": -1.61, "PBEsol": -1.62}, {"member": "amorphous SiO₂ with 4.1 Si–CH₃ per nm²", "note": "2p3/2 of Al in AlCl3, bonded to 3 Cl, and to O of the surface; counted from free AlCl3's Al bonded to 3 Cl; its sort is unchecked against measurements", "r²SCAN": -2.52, "HSE06": -2.56, "PBEsol": -2.57}, {"member": "α-cristobalite SiO₂(101) with 2.4 OSiMe₃ and 2.4 OH per nm²", "note": "2p3/2 of Al in AlCl3, bonded to 3 Cl, and to O of the surface; counted from free AlCl3's Al bonded to 3 Cl; its sort is unchecked against measurements", "r²SCAN": -2.31, "HSE06": -2.36, "PBEsol": -2.38}], "agreement": {"margin": 0.1, "all methods": {"on_each_member's_sign": {"agree": 17, "disagree": 0}, "on_each_pair's_order": {"agree": 113, "disagree": 0, "too_close_to_tell": 23}}, "PBEsol against r²SCAN": {"on_each_member's_sign": {"agree": 17, "disagree": 0}, "on_each_pair's_order": {"agree": 113, "disagree": 0, "too_close_to_tell": 23}, "mean_difference": 0.0406, "mean_absolute_difference_as_percent_of_the_mean_size": 2.7, "mean_absolute_difference_in_changes_between_members_as_percent_of_their_mean_size": 11.7}, "RPBE against r²SCAN": {"on_each_member's_sign": {"agree": 9, "disagree": 0}, "on_each_pair's_order": {"agree": 28, "disagree": 0, "too_close_to_tell": 8}, "mean_difference": -0.0311, "mean_absolute_difference_as_percent_of_the_mean_size": 1.0, "mean_absolute_difference_in_changes_between_members_as_percent_of_their_mean_size": 5.7}, "HSE06 against r²SCAN": {"on_each_member's_sign": {"agree": 8, "disagree": 0}, "on_each_pair's_order": {"agree": 27, "disagree": 0, "too_close_to_tell": 1}, "mean_difference": -0.0413, "mean_absolute_difference_as_percent_of_the_mean_size": 1.5, "mean_absolute_difference_in_changes_between_members_as_percent_of_their_mean_size": 2.4}}}, {"quantity": "Cl 2p3/2 binding energy from the Fermi level, in eV", "methods_and_checks": ["Plane-wave PAW DFT in VASP 6.6.1, as the difference of total energies with and without a core hole, corrected on a surface for the hole's periodic images. Each functional takes the same structure, which r²SCAN+rVV10 in our DFT code relaxed, mostly from a learned potential's proposal. Each element's binding energies are tied to one measured line, so the functionals' agreement on their size shows little, and it's their changes between members that test them. The runs have a frozen core, and on our test molecules r²SCAN's 2p shifts of Al, Si, P and S were on average 6 to 7% larger than all-electron PySCF's, by up to 0.6 eV, and some metals' were off by as large a share or more. A small shift whose initial- and final-state parts nearly cancel can be off by a larger one. A member with unlike atoms of an element gives the sort that its note names. Unless the quantity names an element, that atom can be of another element from one member to the next, as the one that binds comes first. Outside metals each face has its own zero, its vacuum level, so a change of binding energy between faces includes that of their potentials, and spectra wouldn't show it as it stands. Members can differ in their site and coverage, and their own records have the known errors."], "members": [{"member": "bare Cu(111)", "note": "2p3/2 of Cl in AlCl3, bonded to Al, and to Cu of the surface; its sort is unchecked against measurements", "r²SCAN": 198.54, "RPBE": 198.57, "PBEsol": 198.54}, {"member": "bare Co(0001)", "note": "2p3/2 of Cl in AlCl3, bonded to Al, and to Co of the surface; its sort is unchecked against measurements", "r²SCAN": 198.6, "RPBE": 198.66, "PBEsol": 198.63}, {"member": "bare Ru(0001)", "note": "2p3/2 of Cl in AlCl3, bonded to Al, and to Ru of the surface; its sort is unchecked against measurements", "r²SCAN": 198.63, "RPBE": 198.65, "PBEsol": 198.65}, {"member": "Ru(0001), with a quarter layer of O in hcp hollows (2×2)", "note": "2p3/2 of Cl in AlCl3, bonded to Al, and to Ru of the surface; its sort is unchecked against measurements", "r²SCAN": 198.78, "RPBE": 198.82, "PBEsol": 198.8}, {"member": "bare Mo(110)", "note": "2p3/2 of Cl in AlCl3, bonded to Al, and to 2 Mo of the surface; its sort is unchecked against measurements", "r²SCAN": 199.32, "RPBE": 199.32, "PBEsol": 199.35}, {"member": "Mo(110), with half a layer of O in threefold hollows (2×1)", "note": "2p3/2 of Cl in AlCl3, bonded to Al, and to Mo of the surface; its sort is unchecked against measurements", "r²SCAN": 199.19, "RPBE": 199.2, "PBEsol": 199.18}, {"member": "bare W(110)", "note": "2p3/2 of Cl in AlCl3, bonded to Al, and to W of the surface; its sort is unchecked against measurements", "r²SCAN": 198.98, "RPBE": 199.01, "PBEsol": 199.03}, {"member": "bare TiN(100)", "note": "2p3/2 of Cl in AlCl3, bonded to Al, and to Ti of the surface; its sort is unchecked against measurements", "r²SCAN": 200.41, "RPBE": 200.28, "PBEsol": 200.22}, {"member": "TiN(111), with a full layer of O in the places of the next N, and H on one O in three", "note": "2p3/2 of Cl in AlCl3, bonded to Al; its sort is unchecked against measurements", "r²SCAN": 199.62, "RPBE": 199.6, "PBEsol": 199.59}], "agreement": {"margin": 0.1, "all methods": {"on_each_member's_sign": {"agree": 9, "disagree": 0}, "on_each_pair's_order": {"agree": 33, "disagree": 0, "too_close_to_tell": 3}}, "RPBE against r²SCAN": {"on_each_member's_sign": {"agree": 9, "disagree": 0}, "on_each_pair's_order": {"agree": 33, "disagree": 0, "too_close_to_tell": 3}, "mean_difference": 0.00444, "mean_absolute_difference_as_percent_of_the_mean_size": 0.0, "mean_absolute_difference_in_changes_between_members_as_percent_of_their_mean_size": 8.3}, "PBEsol against r²SCAN": {"on_each_member's_sign": {"agree": 9, "disagree": 0}, "on_each_pair's_order": {"agree": 33, "disagree": 0, "too_close_to_tell": 3}, "mean_difference": -0.00889, "mean_absolute_difference_as_percent_of_the_mean_size": 0.0, "mean_absolute_difference_in_changes_between_members_as_percent_of_their_mean_size": 10.1}}}, {"quantity": "shift from free AlCl3's Cl bonded to Al, in eV", "methods_and_checks": ["Plane-wave PAW DFT in VASP 6.6.1, as the difference of total energies with and without a core hole, corrected on a surface for the hole's periodic images. Each functional takes the same structure, which r²SCAN+rVV10 in our DFT code relaxed, mostly from a learned potential's proposal. Each element's binding energies are tied to one measured line, so the functionals' agreement on their size shows little, and it's their changes between members that test them. The runs have a frozen core, and on our test molecules r²SCAN's 2p shifts of Al, Si, P and S were on average 6 to 7% larger than all-electron PySCF's, by up to 0.6 eV, and some metals' were off by as large a share or more. A small shift whose initial- and final-state parts nearly cancel can be off by a larger one. A member with unlike atoms of an element gives the sort that its note names. Unless the quantity names an element, that atom can be of another element from one member to the next, as the one that binds comes first. Outside metals each face has its own zero, its vacuum level, so a change of binding energy between faces includes that of their potentials, and spectra wouldn't show it as it stands. Members can differ in their site and coverage, and their own records have the known errors."], "members": [{"member": "bare Cu(111)", "note": "2p3/2 of Cl in AlCl3, bonded to Al, and to Cu of the surface; counted from free AlCl3's Cl bonded to Al; its sort is unchecked against measurements", "r²SCAN": -3.04, "RPBE": -3.17, "PBEsol": -2.98}, {"member": "bare Co(0001)", "note": "2p3/2 of Cl in AlCl3, bonded to Al, and to Co of the surface; counted from free AlCl3's Cl bonded to Al; its sort is unchecked against measurements", "r²SCAN": -2.81, "RPBE": -2.9, "PBEsol": -2.71}, {"member": "bare Ru(0001)", "note": "2p3/2 of Cl in AlCl3, bonded to Al, and to Ru of the surface; counted from free AlCl3's Cl bonded to Al; its sort is unchecked against measurements", "r²SCAN": -2.76, "RPBE": -2.82, "PBEsol": -2.62}, {"member": "Ru(0001), with a quarter layer of O in hcp hollows (2×2)", "note": "2p3/2 of Cl in AlCl3, bonded to Al, and to Ru of the surface; counted from free AlCl3's Cl bonded to Al; its sort is unchecked against measurements", "r²SCAN": -2.44, "RPBE": -2.5, "PBEsol": -2.34}, {"member": "bare Mo(110)", "note": "2p3/2 of Cl in AlCl3, bonded to Al, and to 2 Mo of the surface; counted from free AlCl3's Cl bonded to Al; its sort is unchecked against measurements", "r²SCAN": -2.48, "RPBE": -2.57, "PBEsol": -2.35}, {"member": "Mo(110), with half a layer of O in threefold hollows (2×1)", "note": "2p3/2 of Cl in AlCl3, bonded to Al, and to Mo of the surface; counted from free AlCl3's Cl bonded to Al; its sort is unchecked against measurements", "r²SCAN": -2.14, "RPBE": -2.24, "PBEsol": -2.1}, {"member": "bare W(110)", "note": "2p3/2 of Cl in AlCl3, bonded to Al, and to W of the surface; counted from free AlCl3's Cl bonded to Al; its sort is unchecked against measurements", "r²SCAN": -2.53, "RPBE": -2.64, "PBEsol": -2.5}, {"member": "bare TiN(100)", "note": "2p3/2 of Cl in AlCl3, bonded to Al, and to Ti of the surface; counted from free AlCl3's Cl bonded to Al; its sort is unchecked against measurements", "r²SCAN": -3.32, "RPBE": -3.43, "PBEsol": -3.32}, {"member": "TiN(111), with a full layer of O in the places of the next N, and H on one O in three", "note": "2p3/2 of Cl in AlCl3, bonded to Al; counted from free AlCl3's Cl bonded to Al; its sort is unchecked against measurements", "r²SCAN": -3.33, "RPBE": -3.39, "PBEsol": -3.3}, {"member": "Si(100)-(2×1), with one H on each dimer atom", "note": "2p3/2 of Cl in AlCl3, bonded to Al; counted from free AlCl3's Cl bonded to Al; its sort is unchecked against measurements", "r²SCAN": -2.51, "HSE06": -2.54, "PBEsol": -2.55}, {"member": "β-Si₃N₄(0001) with 6.0 NH₂ and 6.0 NH per nm²", "note": "2p3/2 of Cl in AlCl3, bonded to Al; counted from free AlCl3's Cl bonded to Al; its sort is unchecked against measurements", "r²SCAN": -3.23, "HSE06": -3.27, "PBEsol": -3.24}, {"member": "hydroxylated α-Al₂O₃(0001), with 15.3 bridging OH per nm²", "note": "2p3/2 of Cl in AlCl3, bonded to Al; counted from free AlCl3's Cl bonded to Al; its sort is unchecked against measurements", "r²SCAN": -4.49, "HSE06": -4.55, "PBEsol": -4.42}, {"member": "hydroxylated monoclinic HfO₂(-111), with 2.3 terminal OH and 2.3 bridging OH per nm²", "note": "2p3/2 of Cl in AlCl3, bonded to Al, and to Hf of the surface; counted from free AlCl3's Cl bonded to Al; its sort is unchecked against measurements", "r²SCAN": -2.61, "HSE06": -2.61, "PBEsol": -2.62}, {"member": "amorphous SiO₂ with 4.1 OH per nm²", "note": "2p3/2 of Cl in AlCl3, bonded to Al; counted from free AlCl3's Cl bonded to Al; its sort is unchecked against measurements", "r²SCAN": -1.32, "HSE06": -1.32, "PBEsol": -1.31}, {"member": "α-cristobalite SiO₂(101) with 4.9 single silanols per nm²", "note": "2p3/2 of Cl in AlCl3, bonded to Al; the mean of 1 at -1.68 and 2 at -1.40 in r²SCAN; counted from free AlCl3's Cl bonded to Al; its sort is unchecked against measurements", "r²SCAN": -1.49, "HSE06": -1.5, "PBEsol": -1.51}, {"member": "amorphous SiO₂ with 4.1 Si–CH₃ per nm²", "note": "2p3/2 of Cl in AlCl3, bonded to Al; counted from free AlCl3's Cl bonded to Al; its sort is unchecked against measurements", "r²SCAN": -2.6, "HSE06": -2.61, "PBEsol": -2.61}, {"member": "α-cristobalite SiO₂(101) with 2.4 OSiMe₃ and 2.4 OH per nm²", "note": "2p3/2 of Cl in AlCl3, bonded to Al; counted from free AlCl3's Cl bonded to Al; its sort is unchecked against measurements", "r²SCAN": -2.27, "HSE06": -2.3, "PBEsol": -2.3}], "agreement": {"margin": 0.1, "all methods": {"on_each_member's_sign": {"agree": 17, "disagree": 0}, "on_each_pair's_order": {"agree": 114, "disagree": 0, "too_close_to_tell": 22}}, "PBEsol against r²SCAN": {"on_each_member's_sign": {"agree": 17, "disagree": 0}, "on_each_pair's_order": {"agree": 114, "disagree": 0, "too_close_to_tell": 22}, "mean_difference": 0.0347, "mean_absolute_difference_as_percent_of_the_mean_size": 1.8, "mean_absolute_difference_in_changes_between_members_as_percent_of_their_mean_size": 8.2}, "RPBE against r²SCAN": {"on_each_member's_sign": {"agree": 9, "disagree": 0}, "on_each_pair's_order": {"agree": 31, "disagree": 0, "too_close_to_tell": 5}, "mean_difference": -0.09, "mean_absolute_difference_as_percent_of_the_mean_size": 3.3, "mean_absolute_difference_in_changes_between_members_as_percent_of_their_mean_size": 6.1}, "HSE06 against r²SCAN": {"on_each_member's_sign": {"agree": 8, "disagree": 0}, "on_each_pair's_order": {"agree": 25, "disagree": 0, "too_close_to_tell": 3}, "mean_difference": -0.0225, "mean_absolute_difference_as_percent_of_the_mean_size": 0.9, "mean_absolute_difference_in_changes_between_members_as_percent_of_their_mean_size": 2.2}}}, {"quantity": "shift from the substrate's own line, of a surface atom that the species has changed, in eV", "methods_and_checks": ["Plane-wave PAW DFT in VASP 6.6.1, as the difference of total energies with and without a core hole, corrected on a surface for the hole's periodic images. Each functional takes the same structure, which r²SCAN+rVV10 in our DFT code relaxed, mostly from a learned potential's proposal. Each element's binding energies are tied to one measured line, so the functionals' agreement on their size shows little, and it's their changes between members that test them. The runs have a frozen core, and on our test molecules r²SCAN's 2p shifts of Al, Si, P and S were on average 6 to 7% larger than all-electron PySCF's, by up to 0.6 eV, and some metals' were off by as large a share or more. A small shift whose initial- and final-state parts nearly cancel can be off by a larger one. A member with unlike atoms of an element gives the sort that its note names. Unless the quantity names an element, that atom can be of another element from one member to the next, as the one that binds comes first. Outside metals each face has its own zero, its vacuum level, so a change of binding energy between faces includes that of their potentials, and spectra wouldn't show it as it stands. Members can differ in their site and coverage, and their own records have the known errors."], "members": [{"member": "bare Cu(111)", "note": "2p3/2 of surface Cu bonded to 9 Cu, and to Al of the species; its sort is unchecked against measurements", "r²SCAN": 0.16, "RPBE": 0.15, "PBEsol": 0.15}, {"member": "bare Co(0001)", "note": "2p3/2 of surface Co bonded to 9 Co, and to Al of the species; its own record has a doubt; its sort is unchecked against measurements", "r²SCAN": -0.09, "RPBE": -0.09, "PBEsol": -0.13}, {"member": "bare Ru(0001)", "note": "3d5/2 of surface Ru bonded to 9 Ru, and to Cl and Al of the species; its sort is unchecked against measurements", "r²SCAN": -0.22, "RPBE": -0.21, "PBEsol": -0.18}, {"member": "Ru(0001), with a quarter layer of O in hcp hollows (2×2)", "note": "3d5/2 of surface Ru bonded to 9 Ru, and to Cl of the species; its sort is unchecked against measurements", "r²SCAN": -0.34, "RPBE": -0.31, "PBEsol": -0.28}, {"member": "bare Mo(110)", "note": "3d5/2 of surface Mo bonded to 10 Mo, and to Cl and Al of the species; its sort is unchecked against measurements", "r²SCAN": 0.0, "RPBE": -0.03, "PBEsol": -0.02}, {"member": "Mo(110), with half a layer of O in threefold hollows (2×1)", "note": "3d5/2 of surface Mo bonded to O and 10 Mo, and to Cl of the species; its sort is unchecked against measurements", "r²SCAN": 0.02, "RPBE": 0.0, "PBEsol": 0.01}, {"member": "bare W(110)", "note": "4f7/2 of surface W bonded to 10 W, and to Cl and Al of the species; its sort is unchecked against measurements", "r²SCAN": -0.06, "RPBE": -0.05, "PBEsol": -0.04}, {"member": "bare TiN(100)", "note": "2p3/2 of surface Ti bonded to 5 N, and to Cl of the species; its sort is unchecked against measurements", "r²SCAN": 0.06, "RPBE": 0.04, "PBEsol": 0.04}, {"member": "β-Si₃N₄(0001) with 6.0 NH₂ and 6.0 NH per nm²", "note": "1s of surface N bonded to 2 H and Si, and to Al of the species; its sort is unchecked against measurements", "r²SCAN": 2.6, "HSE06": 2.64, "PBEsol": 2.41}, {"member": "hydroxylated α-Al₂O₃(0001), with 15.3 bridging OH per nm²", "note": "1s of surface O bonded to H and 2 Al, and to Al of the species; its sort is unchecked against measurements", "r²SCAN": 1.99, "HSE06": 2.0, "PBEsol": 1.85}, {"member": "hydroxylated monoclinic HfO₂(-111), with 2.3 terminal OH and 2.3 bridging OH per nm²", "note": "4f7/2 of surface Hf bonded to 6 O, and to Cl of the species; its sort is unchecked against measurements", "r²SCAN": 0.22, "HSE06": 0.24, "PBEsol": 0.2}, {"member": "amorphous SiO₂ with 4.1 OH per nm²", "note": "1s of surface O bonded to H and Si, and to Al of the species; its sort is unchecked against measurements", "r²SCAN": 1.26, "HSE06": 1.28, "PBEsol": 1.22}, {"member": "α-cristobalite SiO₂(101) with 4.9 single silanols per nm²", "note": "1s of surface O bonded to H and Si, and to Al of the species; its sort is unchecked against measurements", "r²SCAN": 2.04, "HSE06": 2.06, "PBEsol": 1.94}, {"member": "amorphous SiO₂ with 4.1 Si–CH₃ per nm²", "note": "1s of surface O bonded to 2 Si, and to Al of the species; its sort is unchecked against measurements", "r²SCAN": 1.13, "HSE06": 1.16, "PBEsol": 1.09}, {"member": "α-cristobalite SiO₂(101) with 2.4 OSiMe₃ and 2.4 OH per nm²", "note": "1s of surface O bonded to H and Si, and to Al of the species; its sort is unchecked against measurements", "r²SCAN": 2.43, "HSE06": 2.44, "PBEsol": 2.29}], "agreement": {"margin": 0.1, "all methods": {"on_each_member's_sign": {"agree": 10, "disagree": 0, "too_close_to_tell": 5}, "on_each_pair's_order": {"agree": 91, "disagree": 0, "too_close_to_tell": 14}}, "PBEsol against r²SCAN": {"on_each_member's_sign": {"agree": 10, "disagree": 0, "too_close_to_tell": 5}, "on_each_pair's_order": {"agree": 92, "disagree": 0, "too_close_to_tell": 13}, "mean_difference": -0.0433, "mean_absolute_difference_as_percent_of_the_mean_size": 7.1, "mean_absolute_difference_in_changes_between_members_as_percent_of_their_mean_size": 6.7}, "RPBE against r²SCAN": {"on_each_member's_sign": {"agree": 3, "disagree": 0, "too_close_to_tell": 5}, "on_each_pair's_order": {"agree": 17, "disagree": 0, "too_close_to_tell": 11}, "mean_difference": -0.00375, "mean_absolute_difference_as_percent_of_the_mean_size": 13.7, "mean_absolute_difference_in_changes_between_members_as_percent_of_their_mean_size": 12.7}, "HSE06 against r²SCAN": {"on_each_member's_sign": {"agree": 7, "disagree": 0}, "on_each_pair's_order": {"agree": 20, "disagree": 0, "too_close_to_tell": 1}, "mean_difference": 0.0214, "mean_absolute_difference_as_percent_of_the_mean_size": 1.3, "mean_absolute_difference_in_changes_between_members_as_percent_of_their_mean_size": 1.2}}}, {"quantity": "Al 2p3/2 binding energy from the clean face's vacuum level, in eV", "methods_and_checks": ["Plane-wave PAW DFT in VASP 6.6.1, as the difference of total energies with and without a core hole, corrected on a surface for the hole's periodic images. Each functional takes the same structure, which r²SCAN+rVV10 in our DFT code relaxed, mostly from a learned potential's proposal. Each element's binding energies are tied to one measured line, so the functionals' agreement on their size shows little, and it's their changes between members that test them. The runs have a frozen core, and on our test molecules r²SCAN's 2p shifts of Al, Si, P and S were on average 6 to 7% larger than all-electron PySCF's, by up to 0.6 eV, and some metals' were off by as large a share or more. A small shift whose initial- and final-state parts nearly cancel can be off by a larger one. A member with unlike atoms of an element gives the sort that its note names. Unless the quantity names an element, that atom can be of another element from one member to the next, as the one that binds comes first. Outside metals each face has its own zero, its vacuum level, so a change of binding energy between faces includes that of their potentials, and spectra wouldn't show it as it stands. Members can differ in their site and coverage, and their own records have the known errors."], "members": [{"member": "Si(100)-(2×1), with one H on each dimer atom", "note": "2p3/2 of Al in AlCl3, bonded to H and 3 Cl; its sort is unchecked against measurements", "r²SCAN": 79.86, "HSE06": 79.85, "PBEsol": 79.57}, {"member": "β-Si₃N₄(0001) with 6.0 NH₂ and 6.0 NH per nm²", "note": "2p3/2 of Al in AlCl3, bonded to 3 Cl, and to N of the surface; its sort is unchecked against measurements", "r²SCAN": 78.93, "HSE06": 78.87, "PBEsol": 78.68}, {"member": "hydroxylated α-Al₂O₃(0001), with 15.3 bridging OH per nm²", "note": "2p3/2 of Al in AlCl3, bonded to 3 Cl, and to 3 O of the surface; its sort is unchecked against measurements", "r²SCAN": 78.7, "HSE06": 78.62, "PBEsol": 78.4}, {"member": "hydroxylated monoclinic HfO₂(-111), with 2.3 terminal OH and 2.3 bridging OH per nm²", "note": "2p3/2 of Al in AlCl3, bonded to 3 Cl, and to 2 O of the surface; its sort is unchecked against measurements", "r²SCAN": 79.61, "HSE06": 79.58, "PBEsol": 79.33}, {"member": "amorphous SiO₂ with 4.1 OH per nm²", "note": "2p3/2 of Al in AlCl3, bonded to 3 Cl, and to O of the surface; its sort is unchecked against measurements", "r²SCAN": 81.13, "HSE06": 81.1, "PBEsol": 80.87}, {"member": "α-cristobalite SiO₂(101) with 4.9 single silanols per nm²", "note": "2p3/2 of Al in AlCl3, bonded to 3 Cl, and to O of the surface; its sort is unchecked against measurements", "r²SCAN": 81.06, "HSE06": 81.03, "PBEsol": 80.79}, {"member": "amorphous SiO₂ with 4.1 Si–CH₃ per nm²", "note": "2p3/2 of Al in AlCl3, bonded to 3 Cl, and to O of the surface; its sort is unchecked against measurements", "r²SCAN": 80.12, "HSE06": 80.08, "PBEsol": 79.84}, {"member": "α-cristobalite SiO₂(101) with 2.4 OSiMe₃ and 2.4 OH per nm²", "note": "2p3/2 of Al in AlCl3, bonded to 3 Cl, and to O of the surface; its sort is unchecked against measurements", "r²SCAN": 80.33, "HSE06": 80.28, "PBEsol": 80.03}], "agreement": {"margin": 0.1, "all methods": {"on_each_member's_sign": {"agree": 8, "disagree": 0}, "on_each_pair's_order": {"agree": 27, "disagree": 0, "too_close_to_tell": 1}}, "HSE06 against r²SCAN": {"on_each_member's_sign": {"agree": 8, "disagree": 0}, "on_each_pair's_order": {"agree": 27, "disagree": 0, "too_close_to_tell": 1}, "mean_difference": -0.0413, "mean_absolute_difference_as_percent_of_the_mean_size": 0.1, "mean_absolute_difference_in_changes_between_members_as_percent_of_their_mean_size": 2.4}, "PBEsol against r²SCAN": {"on_each_member's_sign": {"agree": 8, "disagree": 0}, "on_each_pair's_order": {"agree": 27, "disagree": 0, "too_close_to_tell": 1}, "mean_difference": -0.279, "mean_absolute_difference_as_percent_of_the_mean_size": 0.3, "mean_absolute_difference_in_changes_between_members_as_percent_of_their_mean_size": 2.0}}}, {"quantity": "Cl 2p3/2 binding energy from the clean face's vacuum level, in eV", "methods_and_checks": ["Plane-wave PAW DFT in VASP 6.6.1, as the difference of total energies with and without a core hole, corrected on a surface for the hole's periodic images. Each functional takes the same structure, which r²SCAN+rVV10 in our DFT code relaxed, mostly from a learned potential's proposal. Each element's binding energies are tied to one measured line, so the functionals' agreement on their size shows little, and it's their changes between members that test them. The runs have a frozen core, and on our test molecules r²SCAN's 2p shifts of Al, Si, P and S were on average 6 to 7% larger than all-electron PySCF's, by up to 0.6 eV, and some metals' were off by as large a share or more. A small shift whose initial- and final-state parts nearly cancel can be off by a larger one. A member with unlike atoms of an element gives the sort that its note names. Unless the quantity names an element, that atom can be of another element from one member to the next, as the one that binds comes first. Outside metals each face has its own zero, its vacuum level, so a change of binding energy between faces includes that of their potentials, and spectra wouldn't show it as it stands. Members can differ in their site and coverage, and their own records have the known errors."], "members": [{"member": "Si(100)-(2×1), with one H on each dimer atom", "note": "2p3/2 of Cl in AlCl3, bonded to Al; its sort is unchecked against measurements", "r²SCAN": 203.92, "HSE06": 203.89, "PBEsol": 203.89}, {"member": "β-Si₃N₄(0001) with 6.0 NH₂ and 6.0 NH per nm²", "note": "2p3/2 of Cl in AlCl3, bonded to Al; its sort is unchecked against measurements", "r²SCAN": 203.2, "HSE06": 203.16, "PBEsol": 203.2}, {"member": "hydroxylated α-Al₂O₃(0001), with 15.3 bridging OH per nm²", "note": "2p3/2 of Cl in AlCl3, bonded to Al; its sort is unchecked against measurements", "r²SCAN": 201.94, "HSE06": 201.88, "PBEsol": 202.02}, {"member": "hydroxylated monoclinic HfO₂(-111), with 2.3 terminal OH and 2.3 bridging OH per nm²", "note": "2p3/2 of Cl in AlCl3, bonded to Al, and to Hf of the surface; its sort is unchecked against measurements", "r²SCAN": 203.82, "HSE06": 203.82, "PBEsol": 203.82}, {"member": "amorphous SiO₂ with 4.1 OH per nm²", "note": "2p3/2 of Cl in AlCl3, bonded to Al; its sort is unchecked against measurements", "r²SCAN": 205.11, "HSE06": 205.11, "PBEsol": 205.13}, {"member": "α-cristobalite SiO₂(101) with 4.9 single silanols per nm²", "note": "2p3/2 of Cl in AlCl3, bonded to Al; the mean of 1 at 204.75 and 2 at 205.03 in r²SCAN; its sort is unchecked against measurements", "r²SCAN": 204.94, "HSE06": 204.92, "PBEsol": 204.94}, {"member": "amorphous SiO₂ with 4.1 Si–CH₃ per nm²", "note": "2p3/2 of Cl in AlCl3, bonded to Al; its sort is unchecked against measurements", "r²SCAN": 203.83, "HSE06": 203.81, "PBEsol": 203.83}, {"member": "α-cristobalite SiO₂(101) with 2.4 OSiMe₃ and 2.4 OH per nm²", "note": "2p3/2 of Cl in AlCl3, bonded to Al; its sort is unchecked against measurements", "r²SCAN": 204.16, "HSE06": 204.13, "PBEsol": 204.14}], "agreement": {"margin": 0.1, "all methods": {"on_each_member's_sign": {"agree": 8, "disagree": 0}, "on_each_pair's_order": {"agree": 25, "disagree": 0, "too_close_to_tell": 3}}, "HSE06 against r²SCAN": {"on_each_member's_sign": {"agree": 8, "disagree": 0}, "on_each_pair's_order": {"agree": 25, "disagree": 0, "too_close_to_tell": 3}, "mean_difference": -0.025, "mean_absolute_difference_as_percent_of_the_mean_size": 0.0, "mean_absolute_difference_in_changes_between_members_as_percent_of_their_mean_size": 2.1}, "PBEsol against r²SCAN": {"on_each_member's_sign": {"agree": 8, "disagree": 0}, "on_each_pair's_order": {"agree": 25, "disagree": 0, "too_close_to_tell": 3}, "mean_difference": 0.00625, "mean_absolute_difference_as_percent_of_the_mean_size": 0.0, "mean_absolute_difference_in_changes_between_members_as_percent_of_their_mean_size": 3.0}}}]}